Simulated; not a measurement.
{"formula": "La3Ag2Ga7", "space_group": "R-3m", "property": "optical response and colour of a metal", "method": {"name": "r²SCAN", "program": "dft", "known_error": "In our tests on 21 metals, its reflectance near 633 nm missed the measured one by 4 percentage points in the median, but by 19 to 28 in copper, TiN and AuAl₂, and in an earlier test by 38 in VN."}, "notes": ["The spectrum is that of independent particles, without local fields or spin–orbit coupling. The free electrons' damping isn't calculated, but taken as 0.1 eV. The transitions between bands are smeared by 0.1 eV, and their lifetimes, which would smooth peaks and dips, are left out.", "A reflectance is a flat surface's at normal incidence, and the colour is that of its mirror reflection in daylight. They and ε are means over polarisations. The film is free-standing and has that mean ε, and the sunlight is AM1.5G. The sphere is far smaller than the wavelength, and a value for a range is a mean over photon energy.", "r²SCAN misplaces the f levels of La, so the transitions from or to them are unreliable.", "The lowest plasmon is taken as the first energy at which ε₁ rises through zero with an ε₂ under 2, or under 5 if that zero is sharp. The strongest peak of energy loss can lie far higher. Over 8 eV ε₁ often grazes zero, so the plasmon can be many eV wide, and another zero could have counted. Its energy hasn't been tested against measurement."], "structure": {"cell": {"a": 5.67, "c": 26.739}, "sites": [["La", "3a", 0, 0, 0], ["La", "6c", 0, 0, 0.1412], ["Ag", "6c", 0, 0, 0.3379], ["Ga", "3b", 0, 0, 0.5], ["Ga", "18h", 0.16, 0.84, 0.2508]], "relaxed_in": "r²SCAN", "starting_structure": "a calculated one from the Alexandria database"}, "values": {"unscreened_plasma_energy_of_free_electrons_eV": 3.58, "least_unscreened_plasma_energy_over_polarisations_eV": 3.16, "polarisation_of_plasmon_and_onset": "across c", "lowest_plasmon_eV": 12.79, "interband_onset_eV": null, "reflectance_percent": {"450 nm": 62, "550 nm": 63, "633 nm": 62, "650 nm": 63}, "permittivity_at_633_nm": {"ε1": -3.3, "ε2": 30}, "interband_ε2": {"0.5 eV": 51, "0.75 eV": 39, "1 eV": 46, "1.25 eV": 47, "1.5 eV": 39, "2 eV": 29, "3 eV": 17, "5 eV": 6.9}, "plasmonic_quality_−ε1/ε2_at_633_nm": 0.11, "colour_CIELAB": {"L*": 83, "a*": -1, "b*": 0, "C*": 1}, "sunlight_absorbed_by_an_opaque_piece_percent": 37, "daylight_through_a_10_nm_film_percent": 14, "width_of_hyperbolic_range_eV": 0.0, "absorption_of_a_small_sphere_in_water_um2_per_um3": {"400 to 700 nm": 11, "700 to 1350 nm": 3.4}, "mean_interband_ε2_from_800_to_2500_nm": 44}, "ground_state": {"method": "r²SCAN", "program": "dft", "energy_above_hull_meV_per_atom": 108, "magnetic_order": "none"}, "notes_on_the_results": {"notes": ["The free electrons' plasma energy is 3.58 eV (3.8 across c and 3.2 along c). The plasmon is given for light polarised across c, where the crystal conducts best. That polarisation's ε₁ first rises through zero at 0.65 eV, but with an ε₂ of 48 that is too damped to count as a plasmon. The lowest zero that is sharp, or has little loss, is the plasmon at 12.79 eV.", "Up to 8 eV, the mean ε₂ of the transitions between bands has a local peak of 50 at 1.2 eV. For light polarised across c, the ε₂ of the transitions between bands is already over 1 at 0.3 eV, the lowest energy that is looked at, so no onset is given. A clear window, in which it stays under 1 just above the plasmon, is looked for only where the plasmon lies under 5 eV.", "At 633 nm, depending on the polarisation, it reflects 60% across c and 66% along c, a contrast of 5 points by the unrounded values.", "The absorption of a small sphere of it in water has no strong, clear peak between 0.5 and 5 eV, but rises to 70 μm² per μm³ by 5 eV. The sphere's plasmon needs ε₁ near −3.5 and a small ε₂.", "From 1.37 eV to 1.87 eV, ε₁ is negative for one polarisation and positive for another, and that is the widest of several such stretches. But to count as hyperbolic it has to be larger in size than ε₂ in both, and no such range is 0.05 eV wide. Within that stretch it comes nearest at 1.43 eV, where ε is 4.1 + 37i across c and −6.9 + 54i along c."]}, "run_times": {"this_property": ["r²SCAN single point with independent-particle optics (12 atoms, 256 k-points, 189 bands, k·p interpolation between the k-points): 2.6 min on 4 vCPUs (Intel Xeon)."]}}